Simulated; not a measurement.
{"formula": "SrGa2Bi2", "space_group": "P2/m", "property": "relaxed structure and formation energy", "method": {"name": "r²SCAN+rVV10", "program": "dft"}, "notes": ["A learned potential took the relaxation's first steps, and DFT finished it. No distortion of lower symmetry was looked for, except any that an order of spins or orbitals brings, so the crystal may be unstable against one.", "The hull is built from a list of measured and predicted phases of these elements, in the same method. Most of those were relaxed by a learned potential and then loosely by DFT, which in a few left the potential's cell as it was.", "Without spin–orbit coupling, which lowers free atoms of Tl, Pb, Bi and Po, the cohesive energy is too high.", "A label such as Sr1 counts that element's sites, in the structure's order.", "Our list of phases has no other structure of this formula, so none was compared."], "caution": "Some of these results are doubtful; see the notes after them.", "structure": {"cell": {"a": 10.234, "b": 4.472, "c": 13.574, "beta": 94.51}, "sites": [["Sr", "1a", 0, 0, 0], ["Sr", "1g", 0.5, 0, 0.5], ["Sr", "2n", 0.2153, 0.5, 0.2682], ["Ga", "2m", 0.0993, 0, 0.5566], ["Ga", "2m", 0.4064, 0, 0.0494], ["Ga", "2n", 0.1876, 0.5, 0.8152], ["Ga", "2n", 0.374, 0.5, 0.7139], ["Bi", "2m", 0.0377, 0, 0.7531], ["Bi", "2m", 0.4657, 0, 0.2519], ["Bi", "2n", 0.2475, 0.5, 0.0181], ["Bi", "2n", 0.2526, 0.5, 0.522]], "relaxed_in": "r²SCAN+rVV10", "before_relaxation": {"source": "a guess, made by putting other elements into another crystal's structure, and relaxing or resizing it with learned potentials", "space_group": "P2/m", "cell": {"a": 10.324, "b": 4.484, "c": 13.649, "beta": 94.55}, "sites": [["Sr", "1a", 0, 0, 0], ["Sr", "1g", 0.5, 0, 0.5], ["Sr", "2n", 0.2135, 0.5, 0.2687], ["Ga", "2m", 0.0985, 0, 0.5555], ["Ga", "2m", 0.4063, 0, 0.0498], ["Ga", "2n", 0.1878, 0.5, 0.8151], ["Ga", "2n", 0.3747, 0.5, 0.7147], ["Bi", "2m", 0.0415, 0, 0.7516], ["Bi", "2m", 0.4661, 0, 0.2515], ["Bi", "2n", 0.2487, 0.5, 0.0173], ["Bi", "2n", 0.2509, 0.5, 0.5243]]}}, "values": {"formation_energy_eV_per_atom": -0.429, "energy_above_hull_meV_per_atom": 35, "cohesive_energy_eV_per_atom": 3.05, "band_gap_eV": 0.0, "states_at_fermi_level_per_eV_per_atom": 0.009, "unenhanced_sommerfeld_coefficient_mJ_per_K2_per_mol_of_atoms": 0.02, "density_g_per_cm3": 6.92, "volume_Å3_per_atom": 30.97, "magnetic_order": "none", "formation_energy_with_spin_orbit_eV_per_atom": -0.408, "band_gap_with_spin_orbit_eV": 0.0, "states_at_fermi_level_with_spin_orbit_per_eV_per_atom": 0.007, "dimensions_of_bonding": 3, "is_polar": false, "nearest_neighbours_Å": {"Ga–Ga": 2.42, "Ga–Bi": 2.77, "Sr–Bi": 3.36}, "neighbours": {"Sr1": "6 Bi (4 at 3.37 and 2 at 3.40 Å) [octahedron, angles 83 to 97°]", "Sr2": "6 Bi (2 at 3.36 and 4 at 3.41 Å) and 4 Ga at 3.96 Å", "Sr3": "6 Bi (4 at 3.42 and 2 at 3.44 Å) [octahedron, angles 79 to 98°]", "Ga1, Ga2 and Ga3": "1 Ga at 2.42 to 2.45 Å and 3 Bi at 2.77 to 2.80 Å", "Ga4": "1 Ga at 2.44 Å, 3 Bi (2 at 2.79 and 1 at 2.80 Å) and 2 Sr at 3.96 Å", "Bi1, Bi2, Bi3 and Bi4": "3 Ga at 2.77 to 2.80 Å and 3 Sr at 3.36 to 3.44 Å"}, "lowest_mixture_of_other_formulas": [{"formula": "SrGa4", "space_group": "I4/mmm", "share_of_atoms": 0.5, "formation_energy_eV_per_atom": -0.492, "structure_is_from": "the Materials Project"}, {"formula": "SrBi2", "space_group": "P2_1/m", "share_of_atoms": 0.3, "formation_energy_eV_per_atom": -0.726, "structure_is_by_analogy": true}, {"formula": "Bi", "share_of_atoms": 0.2}], "energy_above_that_mixture_meV_per_atom": 35}, "notes_on_the_results": {"notes": ["The values with spin–orbit coupling rest on a further run, with no atom moved. All the others leave it out. In our tests on four compounds of Pb, formation energies lay 0.12 eV per atom below measured enthalpies on average without the coupling, and 0.03 below with it. The coupling's change in the states at the Fermi level is only rough, above all near a band's edge, since its tetrahedra aren't corrected for the bands' curvature. The states vary steeply with energy near the Fermi level, so their average can be far from the density at that level itself.", "The states at the Fermi level are averaged over about 0.1 eV. The mesh of k-points doesn't resolve so few, so they and the Sommerfeld coefficient are only rough.", "The formation energy is relative to fcc Sr (ferromagnetic in r²SCAN+rVV10, unlike the real metal; the moments lower that metal by about 8 meV per Sr atom), α-Ga and rhombohedral Bi.", "The relaxed crystal is itself among the listed phases, one built by analogy with a form of SrGa₂As₂.", "No moments survive from a start with parallel spins.", "It has no gap, as the valence and conduction bands overlap, by at least 0.07 eV.", "With spin–orbit coupling it has no gap, as the valence and conduction bands touch. Without it there is none, as they overlap by at least 0.07 eV.", "Its bands, in r²SCAN+rVV10, touch or overlap only slightly, and that functional can close a real gap."], "on_the_method": {"known_error": "On compounds with a large volume per atom in our tests, it missed measured formation enthalpies by 0.06 eV per atom and volumes by 1.7% on average. Its competing phases and elements may have used any of our builds. Put on one zero, their energies agreed within 0.13 meV per atom in nine of ten, but about one magnetic run in fifty ended in another state."}}, "run_times": {"relaxation_and_ground_state": ["The learned potential PET-MAD, first guess at the structure, which DFT may not use (20 atoms): 9 s on 4 vCPUs (AMD EPYC).", "r²SCAN+rVV10 single point, 2 runs (20 atoms): 16 s (72 k-points) and 27 s (16 k-points, spin-polarised) on 16 vCPUs (Intel Xeon).", "r²SCAN+rVV10 relaxation (20 atoms, 30 k-points, 5 steps): 16 s on 16 vCPUs (Intel Xeon).", "r²SCAN+rVV10 single point with band energies, 3 runs (20 atoms, 48 k-points): from 19 s (bands at 10 k-points) to 56 s (bands at 83 k-points) on 16 vCPUs, summing to 99 s.", "r²SCAN+rVV10 single point with density of states (20 atoms, 30 k-points, 240-point k-mesh for the density of states): 32 s on 16 vCPUs (Intel Xeon).", "r²SCAN+rVV10+SOC single point with density of states (20 atoms, 30 k-points, 240-point k-mesh for the density of states): 55 s on 16 vCPUs (AMD EPYC).", "r²SCAN+rVV10+SOC single point with band energies (20 atoms, 30 k-points, bands at 12 k-points): 71 s on 16 vCPUs (Intel Xeon).", "Together these used 85 vCPU-minutes."]}}